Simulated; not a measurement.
{"formula": "Ni5CuSb2", "space_group": "I4/mmm", "property": "Mössbauer parameters", "of": {"nucleus": "121Sb"}, "method": {"name": "r²SCAN", "program": "dft", "known_error": "In our tests its isomer shifts missed 16 measured ones by 0.5 mm/s on average, and its quadrupole couplings missed 83 measured ones of various elements, three of them Sb's, by 10% in the median."}, "notes": ["The parameters are for atoms at rest. Velocities are for the γ ray of 37.13 keV. The coupling is eQVzz, for the ground level's tabulated quadrupole moment Q of −543 mb (Stone, IAEA, INDC(NDS)-0833, 2021).", "The hyperfine field rests on the calculated magnetic order, leaves out its orbital and dipolar parts, and isn't given as a value. At Sb in Pd₂MnSb it was 15% too large (Phys. Rev. C 13, OSTI 7362589).", "The isomer shift is against InSb, from the density at the nucleus by a straight line that is fitted to the measured shifts of 16 sites. In our tests that line put InSb itself at +0.47 mm/s, and not at zero. How well it ranks similar crystals hasn't been tested.", "Spin–orbit coupling is left out, which can move the gradients at and beside Sb. In our tests it moved some heavy elements' by next to nothing, and Bi's in Bi₂Se₃ by over half.", "The gradients are those of the magnetic state, whose order, uneven filling of the orbitals or slight distortion can give a site a gradient or an asymmetry that the structure's symmetry forbids.", "Where the asymmetry is near 1, the signs and Vzz's axis say little."], "caution": "The crystal's structure or ground state is in some doubt; see the notes after the results.", "values": {"sites": {"Sb": {"isomer_shift_mm_per_s": 2.91, "quadrupole_coupling_mm_per_s": -1.23, "Vzz_1e21_V_per_m2": 2.82, "asymmetry": 0.83, "Vzz_axis": "at right angles to c (towards a neighbouring Cu)", "contact_hyperfine_field_T": null}}}, "structure": {"cell": {"a": 5.304, "c": 7.307}, "sites": [["Ni", "2a", 0, 0, 0], ["Ni", "8f", 0.25, 0.25, 0.25], ["Cu", "2b", 0, 0, 0.5], ["Sb", "4c", 0, 0.5, 0]], "relaxed_in": "r²SCAN", "starting_structure": "a calculated one from the Alexandria database"}, "ground_state": {"method": "r²SCAN", "program": "dft", "energy_above_hull_meV_per_atom": 81, "magnetic_order": "ferromagnetic"}, "notes_on_the_results": {"notes": ["At Sb the calculation gives a contact hyperfine field of +13.2 T, counted as positive along the crystal's net spin moment.", "By Löwdin's projections, Sb's valence shell holds 1.62 s and 3.69 p electrons, of which the p orbital along the axis of Vzz holds 1.23 electrons, and the two across it 1.23 each on average. These counts move charge from anions to cations, so they compare only between sites with like neighbours, and to about 0.03 electron. In our tests an imbalance of under 0.2 electron followed the gradient poorly. In a few test crystals an s electron was worth about −19 mm/s of shift, and a p electron +1.", "The remaining notes are on the crystal's structure and ground state.", "DFT often gives a metal weak moments that the real one lacks, so this one's may not be real."]}, "run_times": {"this_property": ["r²SCAN single point with electric field gradients, 2 runs (8 atoms, spin-polarised): 42 s (12×12×12 k-mesh) and 58 s (16×16×16 k-mesh) on 16 vCPUs (Intel Xeon).", "r²SCAN single point (8 atoms, 10×10×10 k-mesh, spin-polarised): 2.4 min on 4 vCPUs (Intel Xeon).", "Together these used 36 vCPU-minutes."]}}